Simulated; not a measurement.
{"formula": "C22H4F8O2", "space_group": "P-1", "property": "spin–orbit splittings at the band edges", "method": {"name": "r²SCAN with spin–orbit coupling", "program": "dft", "known_error": "In our tests on 11 semiconductors with no atom heavier than tellurium, r²SCAN's split-off energies were typically 5% under the measured ones (in Carrier and Wei, arXiv:cond-mat/0403409), while its gaps are usually too narrow, and its spin splittings have had only one test against measurement (Sakano et al., arXiv:1205.3005)."}, "notes": ["The bands, and so the gap, were made self-consistent with spin–orbit coupling, with no atom moved.", "The crystal has an inversion, which with time reversal keeps every level twofold, so no band's spins are split.", "Coordinates of k are in the reciprocal axes of the conventional cell."], "caution": "The crystal's structure or ground state is in some doubt; see the notes after the results.", "structure": {"cell": {"a": 4.833, "b": 5.411, "c": 14.442, "alpha": 91.93, "beta": 92.01, "gamma": 101.18}, "sites": [["C", "2i", 0.0557, 0.0769, 0.2888], ["C", "2i", 0.0696, 0.1483, 0.8902], ["C", "2i", 0.1208, 0.7692, 0.1677], ["C", "2i", 0.1197, 0.1846, 0.379], ["C", "2i", 0.1362, 0.8416, 0.7728], ["C", "2i", 0.1861, 0.8743, 0.2581], ["C", "2i", 0.1982, 0.9496, 0.8601], ["C", "2i", 0.3064, 0.0949, 0.4373], ["C", "2i", 0.3657, 0.2097, 0.5321], ["C", "2i", 0.3735, 0.7853, 0.3191], ["C", "2i", 0.4337, 0.8922, 0.4072], ["H", "2i", 0.0209, 0.3369, 0.4034], ["H", "2i", 0.4738, 0.632, 0.2975], ["O", "2i", 0.2524, 0.3802, 0.5599], ["F", "2i", 0.1352, 0.2513, 0.9747], ["F", "2i", 0.2457, 0.5837, 0.1373], ["F", "2i", 0.2643, 0.6549, 0.7465], ["F", "2i", 0.379, 0.8684, 0.9173]], "relaxed_in": "r²SCAN+rVV10", "starting_structure": "a measured one from the Crystallography Open Database"}, "values": {"r²SCAN_gap_without_the_coupling_eV": 1.88, "r²SCAN_gap_with_the_coupling_eV": 1.88, "valence_top_at": "zone-boundary point k = (0, 0, 0.5)", "conduction_bottom_at": "near k = (−0.5, 0.5, 0.17)", "valence_spin_splitting_meV": 0, "valence_spin_splitting_coefficient_α_eV_Å": 0, "conduction_spin_splitting_meV": 0, "conduction_spin_splitting_coefficient_α_eV_Å": 0}, "ground_state": {"method": "r²SCAN+rVV10", "program": "dft", "energy_above_hull_meV_per_atom": 296, "magnetic_order": "none"}, "notes_on_the_results": {"notes": ["Without the coupling, neither edge is a threefold level that lies clear of the other bands, so no split-off energy is given.", "The remaining notes are on the crystal's structure and ground state.", "Its volume ends 7% smaller than in the measured structure from which it began. The calculation leaves out thermal and zero-point expansion.", "In our tests on crystals of molecules, so narrow a gap in r²SCAN+rVV10 was typically 25 to 40% narrower than HSE06's, which may itself be too narrow."]}, "run_times": {"this_property": ["r²SCAN single point, 2 runs (36 atoms): 6 s (30 k-points) and 12 s (112 k-points) on 16 vCPUs (AMD EPYC).", "r²SCAN single point with band energies, 3 runs (36 atoms, 30 k-points): from 10 s (bands at 52 k-points) to 19 s (bands at 99 k-points) on 16 vCPUs (AMD EPYC), summing to 39 s.", "r²SCAN+SOC single point with band energies (36 atoms, 30 k-points, with a search for the band edges over many further k-points): 28 s on 16 vCPUs (AMD EPYC).", "Together these used 23 vCPU-minutes."]}}